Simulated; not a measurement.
{"formula": "C18H34N4NiO14", "space_group": "P-1", "property": "band gap", "method": {"name": "HSE06, without phonons or spin–orbit coupling", "program": "dft", "known_error": "In our tests on 44 magnetic insulators of 3d metals, HSE06 missed the measured gap, mostly an edge of absorption, by 0.7 eV on average, and was usually too wide."}, "notes": ["Excitations within a partly filled d shell can absorb light far below this gap.", "Coordinates of k are in the reciprocal axes of the conventional cell.", "The remaining notes are on the crystal's structure and ground state.", "r²SCAN+rVV10 can choose the wrong magnetic order, or give one to a crystal that really has none."], "caution": "The crystal's structure or ground state is in some doubt; see the notes after the results.", "structure": {"cell": {"a": 7.137, "b": 8.861, "c": 10.448, "alpha": 94.79, "beta": 91.78, "gamma": 111.32}, "sites": [["N", "2i", 0.1824, 0.9502, 0.3724], ["N", "2i", 0.2599, 0.1882, 0.5077], ["H", "2i", 0.0716, 0.6766, 0.9105], ["H", "2i", 0.1068, 0.7389, 0.2512], ["H", "2i", 0.1455, 0.4995, 0.1297], ["H", "2i", 0.1563, 0.0113, 0.2977], ["H", "2i", 0.172, 0.5802, 0.424], ["H", "2i", 0.1657, 0.5863, 0.6854], ["H", "2i", 0.2441, 0.2485, 0.4306], ["H", "2i", 0.3108, 0.9023, 0.0162], ["H", "2i", 0.3236, 0.2533, 0.594], ["H", "2i", 0.3159, 0.0136, 0.6882], ["H", "2i", 0.3295, 0.7735, 0.7685], ["H", "2i", 0.3775, 0.0771, 0.9661], ["H", "2i", 0.3632, 0.6542, -0.0001], ["H", "2i", 0.381, 0.4035, 0.7932], ["H", "2i", 0.4217, 0.6624, 0.6547], ["H", "2i", 0.4537, 0.7238, 0.14], ["H", "2i", 0.4218, 0.5433, 0.2825], ["Ni", "1a", 0, 0, 0], ["C", "2i", 0.0931, 0.3706, 0.0963], ["C", "2i", 0.1553, 0.2806, 0.1972], ["C", "2i", 0.1563, 0.7908, 0.3494], ["C", "2i", 0.1598, 0.3453, 0.9625], ["C", "2i", 0.1902, 0.7067, 0.4451], ["C", "2i", 0.2399, 0.033, 0.4914], ["C", "2i", 0.2515, 0.7874, 0.5709], ["C", "2i", 0.2734, 0.9482, 0.5929], ["C", "2i", 0.294, 0.6984, 0.6764], ["O", "2i", 0.1055, 0.2025, 0.9072], ["O", "2i", 0.1252, 0.1311, 0.1724], ["O", "2i", 0.2317, 0.3606, 0.3033], ["O", "2i", 0.2642, 0.4693, 0.9101], ["O", "2i", 0.2662, 0.9707, 0.9635], ["O", "2i", 0.4108, 0.756, 0.059], ["O", "2i", 0.4652, 0.3605, 0.7384]], "relaxed_in": "r²SCAN+rVV10", "starting_structure": "a measured one from the Crystallography Open Database"}, "values": {"band_gap_eV": 4.18, "gap_type": "direct", "valence_top_at": "zone-boundary point k = (0.5, −0.5, 0)", "conduction_bottom_at": "zone-boundary point k = (0.5, −0.5, 0)", "least_direct_gap_eV": 4.18}, "ground_state": {"method": "r²SCAN+rVV10", "program": "dft", "energy_above_hull_meV_per_atom": 92, "band_gap_eV": 2.98, "magnetic_order": "ferromagnetic", "kind_of_order_is_decided_in_this_method": false}, "notes_on_the_results": {"notes": ["Both edges belong to the minority spin.", "The remaining notes are on the crystal's structure and ground state.", "Its volume ends 6% smaller than in the measured structure from which it began. The calculation leaves out thermal and zero-point expansion.", "The magnetic order is undecided, since the lowest states are too close to rank with confidence. The spins lie 7.1 Å or more apart and hardly couple, so they would be paramagnetic at all but the lowest temperatures."]}, "run_times": {"this_property": ["HSE06 single point with band energies (71 atoms, 12 k-points, bands at 6 k-points, spin-polarised): 2.2 min on 32 vCPUs (Intel Xeon)."]}}